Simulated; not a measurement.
{"material": "amorphous Sb₁₉Ge₁₂Se₆₉", "nominal_atomic_percent": {"Ge": 12.0, "Sb": 19.0, "Se": 69.0}, "how_its_cells_were_made": "A learned potential (a NEP) cooled 6 melts of about 100 atoms (starting temperature 1200 K) at 0.7 K/ps, under 0.3 GPa, and another, PET-MAD, annealed them. VASP, in r²SCAN+rVV10 without spin, then relaxed each glass's atoms and volume at 0 K. The melts were cooled under a load, which was chosen to bring six trial glasses near their measured densities. So fast a quench leaves more disorder than a real glass has, and the composition may really crystallise or unmix.", "cell": "Number 5 of 6. One cell's values scatter about the glass's.", "atoms_in_the_cell": {"Ge": 12, "Sb": 18, "Se": 67}, "structure": {"method": "A learned potential's quench, last relaxed in r²SCAN+rVV10 by our DFT code.", "cubic_cell_side_angstrom": 14.301, "positions_angstrom": {"Ge": [[2.6, 9.87, 4.26], [1.08, 4.45, 2.19], [7.11, 6.35, 7.41], [0.88, 12.56, 2.47], [1.24, 2.41, 9.82], [6.47, 0.17, 5.23], [8.09, 5.16, 0.09], [1.24, 10.77, 10.11], [11.14, 7.16, 13.61], [6.05, 10.88, 4.32], [5.53, 3.67, 5.88], [10.72, 6.18, 6.43]], "Sb": [[7.79, 14.18, 8.37], [3.29, 12.92, 0.09], [8.52, 11.19, 10.71], [3.88, 8.8, 10.9], [11.97, 2.86, 9.06], [7.65, 0.57, 12.8], [13.63, 2.84, 4.54], [2.73, 1.65, 7.0], [13.73, 7.6, 9.28], [4.44, 2.46, 13.56], [11.94, 12.88, 0.91], [12.25, 8.83, 4.49], [9.85, 11.55, 4.61], [7.28, 8.3, 12.87], [1.79, 6.95, 0.22], [7.98, 2.47, 2.16], [4.49, 7.02, 5.02], [12.44, 11.68, 11.9]], "Se": [[1.32, 2.26, 2.95], [5.99, 2.1, 11.5], [3.01, 13.54, 2.63], [3.41, 9.69, 2.01], [10.95, 11.51, 9.8], [10.17, 7.22, 4.41], [2.99, 3.75, 10.76], [9.3, 6.91, 8.2], [4.13, 11.04, 5.67], [2.04, 7.88, 5.36], [3.55, 11.15, 9.75], [6.01, 2.86, 8.08], [11.21, 0.41, 8.51], [8.63, 0.67, 5.99], [1.34, 9.12, 11.82], [9.37, 10.72, 13.35], [11.36, 10.37, 6.36], [7.08, 8.98, 10.34], [8.07, 11.64, 8.13], [13.15, 13.72, 3.05], [12.86, 8.72, 14.22], [2.45, 0.8, 13.24], [12.05, 14.28, 6.37], [14.26, 9.92, 8.27], [6.86, 5.72, 12.47], [11.62, 2.06, 2.95], [8.19, 12.03, 0.61], [7.23, 5.23, 5.3], [10.55, 3.8, 5.94], [1.86, 6.75, 8.9], [0.55, 4.66, 14.18], [9.34, 3.13, 0.01], [6.55, 4.59, 1.83], [6.0, 0.72, 0.59], [13.02, 6.62, 6.89], [13.58, 2.34, 11.08], [13.7, 5.28, 3.63], [0.71, 3.22, 7.67], [3.07, 5.76, 2.15], [0.89, 11.79, 0.24], [10.38, 8.36, 11.77], [5.88, 5.02, 8.96], [2.58, 0.51, 9.31], [5.59, 8.14, 7.18], [14.23, 8.05, 1.71], [10.96, 10.23, 2.65], [10.46, 5.33, 10.89], [10.28, 3.94, 3.53], [5.68, 9.34, 2.54], [0.54, 10.98, 4.2], [3.47, 4.79, 5.89], [9.44, 6.9, 1.0], [0.2, 12.78, 10.74], [6.65, 12.95, 11.32], [9.86, 3.05, 10.51], [5.34, 2.01, 4.19], [12.48, 0.74, 13.88], [1.36, 14.21, 5.58], [14.09, 13.29, 7.03], [7.95, 9.81, 5.16], [5.36, 13.88, 7.22], [11.27, 14.01, 12.14], [9.57, 13.78, 1.54], [12.04, 5.16, 12.7], [4.81, 9.25, 13.26], [1.88, 5.79, 11.09], [6.51, 13.01, 3.37]]}}, "density": {"method": "The volume that VASP's r²SCAN+rVV10 gave after the learned potential's quench.", "known_error": "It was about 4% under the measured density in 32 chalcogenide glasses and films.", "g_per_cm3": 4.74}, "thermal_conductivity": {"method": "Calculated by the harmonic theory of Allen and Feldman, in r²SCAN+rVV10 without spin, by our plane-wave PAW DFT code. That relaxed the cell's atoms again at its volume, to 0.003 eV/Å, and found its force constants by perturbation theory, at 300 eV and Γ. They were interpolated to 4×4×4 wavevectors, with the long-ranged forces of the Born charges. A mode's diffusivity sums its couplings to the others by the heat flux, and we gave that sum's delta function a Gaussian's standard deviation of 0.36 meV, which is four spacings of the lower half of the modes. The modes have Bose–Einstein statistics, and the structure is frozen at every temperature. Anharmonicity, the long free paths of sound waves, any electrons' heat and a film's interfaces are left out.", "known_error": "It usually reads low, and it failed its check on changes. For about 35 chalcogenide glasses and films at room temperature, it gave a median of about 0.75 of the measured value, and 0.6 to 1.15 for eight in ten. Most bulk selenides read about 0.7, as did Ge₂Sb₂Te₅, the best-measured film, while one laboratory's films and two Te-rich glasses mostly read high. It followed the changes among bulk Ge–Ga–Se glasses, but among like tellurides it did worse than assuming none. Other temperatures are unchecked, and many such glasses soften or crystallise below 600 K.", "at_300_k_w_per_m_k": 0.134, "along_x_y_and_z_at_300_k_w_per_m_k": [0.138, 0.152, 0.113], "by_temperature_w_per_m_k": {"100 K": 0.123, "150 K": 0.129, "200 K": 0.132, "250 K": 0.134, "300 K": 0.134, "400 K": 0.135, "500 K": 0.136, "600 K": 0.136}}, "dielectric_response": {"method": "Perturbation theory in r²SCAN+rVV10 by our DFT code, on one shifted k-point, with the ions' part from the harmonic modes at Γ. One soft mode can dominate that part in a cell.", "known_error": "These weren't checked against measurements, and defect levels in a quenched cell's gap can inflate them. In 99 chalcogenide cells the electronic constant was a median 6% above that of a method in VASP, and the static one 9%. In this cell, the program warned that the k-points may be too few for this response.", "electronic_dielectric_constant": 8.3, "static_dielectric_constant": 15.0, "mean_born_charges_e": {"Ge": 2.49, "Sb": 2.84, "Se": -1.21}}, "run_times": ["r²SCAN+rVV10 relaxation, perturbation theory with a field and Allen–Feldman sums in our DFT code (97 atoms): 1,082 s on 16 vCPUs (AMD EPYC)."]}